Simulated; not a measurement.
{"formula": "TiCrGe", "space_group": "I4/mmm", "property": "altermagnetism and spin splitting", "method": {"name": "r²SCAN", "program": "The DFT code and BoltzTraP2 26.3.1", "known_error": "Its classing of a given order agreed with a second analysis for all 137 antiferromagnets in our tests, and r²SCAN overstated the largest splitting by 40% in the one metal that we set against photoemission (Yang et al., arXiv:2405.12575)."}, "notes": ["In the calculated order, spins are opposed in all of the Cr–Cr pairs at 2.57 Å and in none at 3.63 Å. The real crystal's pattern can be another.", "The remaining notes are on the crystal's structure and ground state.", "r²SCAN puts the magnetic metals Cr, Fe and Co too low in energy beside many of their compounds, so one that has been made can seem unstable, most of all where that element is among its competing phases.", "r²SCAN can give a metal moments that are too large, or that the real one lacks, and can choose the wrong order.", "r²SCAN's large moments on Cr made several metals' volumes over 5% too large in our tests."], "structure": {"cell": {"a": 3.632, "c": 13.859}, "sites": [["Ti", "4e", 0, 0, 0.1776], ["Cr", "4c", 0, 0.5, 0], ["Ge", "4e", 0, 0, 0.3653]], "relaxed_in": "r²SCAN", "starting_structure": "a calculated one from the Alexandria database"}, "values": {"is_altermagnet": true, "largest_spin_moment_within_a_sphere_μB": 2.81, "wave_type": "d", "mean_splitting_in_the_top_1_eV_of_filled_states_eV": 0.133, "mean_splitting_in_the_bottom_1_eV_of_empty_states_eV": 0.24, "largest_splitting_in_those_filled_states_eV": 0.666, "largest_spin_polarisation_of_a_current_percent": null, "is_clearly_below_other_sorts_of_order": null, "best_other_order_less_best_altermagnet_meV_per_magnetic_atom": 42}, "ground_state": {"method": "r²SCAN", "program": "dft", "energy_above_hull_meV_per_atom": 2, "magnetic_order": "antiferromagnetic"}, "notes_on_the_results": {"notes": ["It is an altermagnet, of d-wave type. No translation or inversion takes one spin's atoms to the other's, but a fourfold rotation does. So the two spins' bands are split, with a sign that changes across two surfaces through Γ. Of the orders that were searched, the best that isn't an altermagnet lies 42 meV per Cr higher. That compares the best order of each sort on the structure and k-points of the search's rougher runs, and so leaves out what each gains by relaxing. The two oppose about the same shares of the near pairs of spins, so a list of orders by those shares may show them as one. An order that alternates from cell to cell is no altermagnet. For each of the 3 distinct ways to double the cell, the one that is most like this order was also run, with no atom moved from this order's own relaxed structure. The lowest of those, which alternates across the (001) planes, lies 44 meV per Cr higher. The energy that is given for the best other order counts the lowest of the doubled cells too.", "The splittings leave out spin–orbit coupling, and are between each band and the same band of the other spin at its k-point. A mean splitting is over a mesh of 1,009 k-points that is skewed to keep off the planes where symmetry allows no splitting. The largest splitting found in the top 1 eV of the filled states is 0.67 eV, between −0.03 and +0.64 eV from the Fermi level, at a point near k = (0.43, 0, 1). Bands are paired in order of energy, which understates a splitting where they cross. By BoltzTraP2, at 300 K and with one relaxation time for both spins, a current is polarised by 5% at most, which is less than the k-mesh resolves. Here k is in the reciprocal axes of the conventional cell."]}, "run_times": {"this_property": ["r²SCAN single point with band energies (6 atoms, 1,125 k-points, bands at 504 k-points, spin-polarised): 25 s on 16 vCPUs (Intel Xeon).", "BoltzTraP2, band interpolation and Boltzmann transport for one spin (6 atoms, 7 bands, 373 irreducible k-points): 2 s on 16 vCPUs (AMD EPYC).", "r²SCAN single point, 2 runs (spin-polarised): 34 s (6 atoms, 576 k-points) and 44 s (12 atoms, 288 k-points) on 4 vCPUs (Intel Xeon).", "r²SCAN single point, 2 runs (12 atoms, 288 k-points, spin-polarised): 45 to 59 s each on 16 vCPUs (Intel Xeon).", "Together these used 40 vCPU-minutes."]}}